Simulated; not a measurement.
{"material": "amorphous Si₀.₉Y₀.₁O₁.₉₅ on Ge", "family": "amorphous insulators on silicon, germanium and other cubic channels", "design": {"channel": "Ge", "host": "Si", "guest": "Y", "share": 0.1, "nitrogen": 0}, "what": "one periodic stack of amorphous Si₀.₉Y₀.₁O₁.₉₅ and Ge(001), with two interfaces", "formula": "Y4Ge88O104Si41", "method": "A stack is periodic, with two abrupt interfaces on Ge(001), and has no native oxide, interlayer, hydrogen or fixed charge. The insulator has just enough extra anions to take the electrons of the faces' cut bonds. The insulator was melted and quenched between the faces by the learned potential PET-MAD, with every mass set to 25 u, under restraints that keep the channel whole, its back bonds free of anions, the anions apart and the film unpolarised. Then r²SCAN relaxed it for up to about eight steps at one k-point, with the channel's inner planes held, and lined up the two sides by the potentials at their atoms. The insulator's edges are medians over 6 cells of the glass alone, which PET-MAD quenched and r²SCAN relaxed. They are from PBE0 with 1/ε∞ of exact exchange, in one snapshot of PET-MAD's zero-point and 300 K vibrations. The channel's edges are HSE06's at r²SCAN's lattice, with the valence edge raised as spin–orbit coupling raises r²SCAN's. The code is our DFT code, but for the channel's lattice and spin–orbit shift and the glass's ε∞, which are VASP's.", "check_against_measurements": {"summary": "This method failed its check, against internal photoemission from one group on 12 channels and photoemission from seven groups on silicon. Between channels, a change in the insulator's conduction edge over the channel's valence edge was 0.68 eV off (root mean square), where 0.5 was allowed and predicting no change gives 0.70. A change of insulator was 0.69 eV off for electrons, against 0.64, and 0.87 for holes, against 0.92. Without silica, both were about twice as far off as predicting no change. Against internal photoemission, the conduction edges of insulators other than silica lay 0.5 eV too low on silicon, on average, and 0.5 eV too high on germanium. Barriers for holes were 0.7 eV too high on average, and Al₂O₃'s and HfO₂'s on silicon 0.9 to 2.3 eV too high. Nine of the alloy channels weren't compared, SiGe among them. The channel's gap, which the barrier for electrons subtracts, is unchecked, as are the density, the permittivity and the bonds.", "properties": {}}, "caveats": ["The potential feels no long-range field, and it sets where the ions near the interface end up, and so the interface's dipole. Melting eight pairs again in r²SCAN moved their mean barriers by up to 0.7 eV, and the standard errors leave that out.", "A stack has a gap if r²SCAN gives it over 0.3 eV at its one k-point. The others are averaged in, and the mean is unsound if they are the majority.", "By our own rule, a cell is partly crystallised if its cations' strongest Bragg peak is over half a perfect crystal's. Glassy ones have 0.15 to 0.4 of it, and some lie between.", "The hybrid's gaps of these glasses can miss those of real films by about 2 eV either way. Silica's is 9.9 eV against a measured 8.9 (Afanas'ev and Stesmans, 2000)."], "this_stack": {"electron_barrier_ev": 4.209, "hole_barrier_ev": 4.031, "r2scan_gap_at_one_k_point_ev": 0.783}, "mean_of_all_stacks": {"electron_barrier_ev": 4.234, "hole_barrier_ev": 4.007, "percent_with_a_gap": 60.0}, "partly_crystallised": false, "strongest_bragg_peak_of_the_cations": 0.229, "mean_atom_of_the_channel_faces": {"bonds_to_insulator_anions": 2.0, "bonds_to_insulator_cations": 0.0, "bonds_along_the_face": 0.0, "share_with_under_four_bonds": 0.0}, "largest_force_left_ev_angstrom": 0.125, "quench_ps": 13.8, "structure_from_learned_potential": {"lattice_angstrom": [[11.361, 0.0, 0.0], [0.0, 11.361, 0.0], [0.0, 0.0, 32.489]], "sites_fractional": [["Ge", 0.0336, 0.0165, 0.4366], ["Ge", 0.2342, 0.2367, 0.4349], ["Ge", 0.955, 0.4572, 0.4417], ["Ge", 0.2526, 0.7402, 0.4342], ["Ge", 0.5416, 0.0467, 0.4412], ["Ge", 0.7507, 0.2494, 0.4308], ["Ge", 0.5171, 0.5242, 0.4349], ["Ge", 0.7151, 0.7393, 0.4469], ["Ge", 0.1141, 0.3753, 0.395], ["Ge", 0.3833, 0.1288, 0.3953], ["Ge", 0.1315, 0.8733, 0.3924], ["Ge", 0.3734, 0.6188, 0.3901], ["Ge", 0.6249, 0.3805, 0.3921], ["Ge", 0.8794, 0.1163, 0.3939], ["Ge", 0.6226, 0.8816, 0.3981], ["Ge", 0.8662, 0.6262, 0.4016], ["Ge", 0.9986, 0.2471, 0.35], ["Ge", 0.2566, 0.0015, 0.3505], ["Ge", 0.9963, 0.7467, 0.3532], ["Ge", 0.2442, 0.4946, 0.3499], ["Ge", 0.5, 0.2536, 0.3499], ["Ge", 0.7503, 0.995, 0.3512], ["Ge", 0.4997, 0.7543, 0.3511], ["Ge", 0.7524, 0.5059, 0.3509], ["Ge", 0.125, 0.125, 0.306], ["Ge", 0.375, 0.375, 0.306], ["Ge", 0.125, 0.625, 0.306], ["Ge", 0.375, 0.875, 0.306], ["Ge", 0.625, 0.125, 0.306], ["Ge", 0.875, 0.375, 0.306], ["Ge", 0.625, 0.625, 0.306], ["Ge", 0.875, 0.875, 0.306], ["Ge", 0.0, 0.0, 0.2623], ["Ge", 0.25, 0.25, 0.2623], ["Ge", 0.0, 0.5, 0.2623], ["Ge", 0.25, 0.75, 0.2623], ["Ge", 0.5, 0.0, 0.2623], ["Ge", 0.75, 0.25, 0.2623], ["Ge", 0.5, 0.5, 0.2623], ["Ge", 0.75, 0.75, 0.2623], ["Ge", 0.125, 0.375, 0.2186], ["Ge", 0.375, 0.125, 0.2186], ["Ge", 0.125, 0.875, 0.2186], ["Ge", 0.375, 0.625, 0.2186], ["Ge", 0.625, 0.375, 0.2186], ["Ge", 0.875, 0.125, 0.2186], ["Ge", 0.625, 0.875, 0.2186], ["Ge", 0.875, 0.625, 0.2186], ["Ge", 0.0, 0.25, 0.1748], ["Ge", 0.25, 0.0, 0.1748], ["Ge", 0.0, 0.75, 0.1748], ["Ge", 0.25, 0.5, 0.1748], ["Ge", 0.5, 0.25, 0.1748], ["Ge", 0.75, 0.0, 0.1748], ["Ge", 0.5, 0.75, 0.1748], ["Ge", 0.75, 0.5, 0.1748], ["Ge", 0.125, 0.125, 0.1311], ["Ge", 0.375, 0.375, 0.1311], ["Ge", 0.125, 0.625, 0.1311], ["Ge", 0.375, 0.875, 0.1311], ["Ge", 0.625, 0.125, 0.1311], ["Ge", 0.875, 0.375, 0.1311], ["Ge", 0.625, 0.625, 0.1311], ["Ge", 0.875, 0.875, 0.1311], ["Ge", 0.9954, 0.0112, 0.0872], ["Ge", 0.2577, 0.246, 0.0871], ["Ge", 0.0046, 0.4987, 0.088], ["Ge", 0.2482, 0.7561, 0.0877], ["Ge", 0.5032, 0.9923, 0.0888], ["Ge", 0.7445, 0.2607, 0.0861], ["Ge", 0.4997, 0.5022, 0.0874], ["Ge", 0.7445, 0.7586, 0.0882], ["Ge", 0.1461, 0.3876, 0.0461], ["Ge", 0.3844, 0.1116, 0.0449], ["Ge", 0.1316, 0.8919, 0.0459], ["Ge", 0.3846, 0.6401, 0.0469], ["Ge", 0.6296, 0.3926, 0.0402], ["Ge", 0.8784, 0.1504, 0.0428], ["Ge", 0.6348, 0.894, 0.041], ["Ge", 0.8783, 0.6332, 0.0503], ["Ge", 0.0253, 0.2697, 0.0019], ["Ge", 0.2238, 0.0355, 0.9982], ["Ge", 0.9795, 0.7841, 0.0121], ["Ge", 0.2697, 0.5155, 0.0021], ["Ge", 0.5223, 0.234, 0.0051], ["Ge", 0.7833, 0.0096, 0.9972], ["Ge", 0.5265, 0.7425, 0.0034], ["Ge", 0.745, 0.5512, 0.9995], ["O", 0.2919, 0.2846, 0.4821], ["Si", 0.2769, 0.3216, 0.6972], ["O", 0.376, 0.6398, 0.7422], ["Si", 0.6926, 0.5895, 0.8059], ["Y", 0.0134, 0.6742, 0.6828], ["O", 0.5203, 0.3406, 0.6168], ["Si", 0.608, 0.6419, 0.5968], ["O", 0.9606, 0.0295, 0.5968], ["O", 0.0151, 0.506, 0.4884], ["O", 0.6501, 0.1521, 0.4582], ["Si", 0.3702, 0.7673, 0.9207], ["Si", 0.1321, 0.038, 0.9047], ["O", 0.7212, 0.4509, 0.7038], ["O", 0.0306, 0.6158, 0.9034], ["Y", 0.6971, 0.868, 0.694], ["O", 0.5945, 0.1628, 0.659], ["Si", 0.0738, 0.119, 0.5878], ["Si", 0.8209, 0.0264, 0.5976], ["Si", 0.7914, 0.7818, 0.8559], ["O", 0.2896, 0.6982, 0.588], ["O", 0.2798, 0.2704, 0.8195], ["O", 0.4071, 0.1404, 0.609], ["O", 0.316, 0.6569, 0.665], ["Si", 0.1183, 0.6802, 0.9407], ["O", 0.5438, 0.5352, 0.5726], ["Si", 0.127, 0.9628, 0.5204], ["Si", 0.7735, 0.3242, 0.7177], ["O", 0.4179, 0.4376, 0.7826], ["O", 0.0834, 0.6334, 0.5508], ["Si", 0.1112, 0.3081, 0.9109], ["Si", 0.1954, 0.2149, 0.7836], ["O", 0.4431, 0.0615, 0.8501], ["O", 0.8082, 0.2481, 0.6753], ["Si", 0.358, 0.5796, 0.8615], ["O", 0.7847, 0.6938, 0.693], ["O", 0.9074, 0.7612, 0.8276], ["Si", 0.397, 0.3517, 0.8214], ["O", 0.8497, 0.3476, 0.4586], ["O", 0.1091, 0.1392, 0.001], ["Si", 0.2985, 0.9712, 0.7699], ["Si", 0.4477, 0.5777, 0.7779], ["O", 0.8205, 0.5846, 0.7849], ["O", 0.6158, 0.6233, 0.4595], ["Si", 0.94, 0.6658, 0.7911], ["Si", 0.3747, 0.3459, 0.9403], ["O", 0.631, 0.6442, 0.9808], ["O", 0.3263, 0.8973, 0.8113], ["O", 0.5114, 0.27, 0.8278], ["O", 0.4081, 0.362, 0.5458], ["O", 0.2588, 0.9544, 0.5012], ["O", 0.2022, 0.0721, 0.7813], ["O", 0.7612, 0.9162, 0.8615], ["Si", 0.266, 0.5978, 0.6228], ["O", 0.0296, 0.3333, 0.9514], ["O", 0.0115, 0.7591, 0.6203], ["Si", 0.7779, 0.4046, 0.8597], ["O", 0.7045, 0.7054, 0.5681], ["O", 0.3901, 0.2496, 0.6796], ["O", 0.2163, 0.5937, 0.8637], ["O", 0.3966, 0.8698, 0.8887], ["O", 0.0793, 0.1745, 0.8973], ["Y", 0.0356, 0.3938, 0.6351], ["O", 0.0237, 0.9473, 0.4852], ["O", 0.6765, 0.4671, 0.8328], ["Si", 0.3466, 0.96, 0.855], ["O", 0.4873, 0.9926, 0.4886], ["O", 0.081, 0.4042, 0.8752], ["O", 0.3709, 0.4737, 0.9627], ["O", 0.3786, 0.8143, 0.4544], ["O", 0.3419, 0.4828, 0.6098], ["O", 0.1563, 0.5755, 0.9708], ["O", 0.7936, 0.0482, 0.9466], ["Si", 0.9201, 0.2643, 0.7898], ["O", 0.3295, 0.4522, 0.7019], ["O", 0.862, 0.5081, 0.8768], ["O", 0.7595, 0.9328, 0.5673], ["O", 0.8562, 0.8728, 0.0043], ["O", 0.86, 0.3159, 0.8329], ["O", 0.2349, 0.4905, 0.5154], ["Si", 0.8778, 0.6028, 0.9131], ["O", 0.5141, 0.8664, 0.6973], ["O", 0.251, 0.3156, 0.9191], ["O", 0.1336, 0.5549, 0.6306], ["O", 0.6683, 0.5839, 0.6374], ["O", 0.5883, 0.5958, 0.7725], ["O", 0.4364, 0.7975, 0.9633], ["Si", 0.2859, 0.5868, 0.7078], ["O", 0.2791, 0.88, 0.7314], ["O", 0.0346, 0.2513, 0.5936], ["O", 0.1166, 0.8614, 0.5545], ["O", 0.2233, 0.0174, 0.8676], ["Si", 0.7658, 0.5626, 0.6739], ["O", 0.1262, 0.135, 0.4508], ["O", 0.8884, 0.3389, 0.7482], ["O", 0.4118, 0.6423, 0.9019], ["O", 0.8978, 0.5204, 0.6605], ["Y", 0.8546, 0.0542, 0.8864], ["O", 0.0301, 0.5734, 0.8171], ["O", 0.9115, 0.7724, 0.5452], ["O", 0.3436, 0.0076, 0.6696], ["O", 0.9788, 0.7221, 0.7495], ["Si", 0.1259, 0.5799, 0.5076], ["O", 0.0603, 0.2522, 0.795], ["O", 0.4386, 0.4668, 0.4762], ["Si", 0.3861, 0.8934, 0.4962], ["Si", 0.4745, 0.2254, 0.6412], ["Si", 0.0867, 0.5396, 0.8601], ["Si", 0.6187, 0.2568, 0.9166], ["O", 0.6319, 0.1499, 0.883], ["Si", 0.7268, 0.1101, 0.7665], ["Si", 0.5547, 0.1397, 0.8398], ["O", 0.685, 0.7022, 0.8366], ["O", 0.0141, 0.9642, 0.9016], ["Si", 0.7764, 0.805, 0.5432], ["O", 0.3526, 0.9208, 0.5965], ["O", 0.511, 0.7446, 0.6067], ["Si", 0.3983, 0.9383, 0.708], ["O", 0.0133, 0.7543, 0.9603], ["O", 0.7654, 0.1613, 0.5985], ["O", 0.3823, 0.4401, 0.8608], ["O", 0.818, 0.7251, 0.9022], ["O", 0.6279, 0.2107, 0.964], ["Si", 0.4542, 0.4311, 0.5861], ["O", 0.2197, 0.0172, 0.9446], ["O", 0.4118, 0.64, 0.8214], ["Si", 0.317, 0.0358, 0.6223], ["O", 0.4239, 0.808, 0.5336], ["O", 0.2446, 0.2688, 0.7422], ["O", 0.1501, 0.5937, 0.7174], ["O", 0.8587, 0.1347, 0.7873], ["O", 0.2268, 0.7601, 0.9271], ["O", 0.6405, 0.0891, 0.8055], ["O", 0.1678, 0.6818, 0.4751], ["O", 0.1137, 0.0911, 0.5409], ["O", 0.4941, 0.3255, 0.9138], ["O", 0.7719, 0.01, 0.6477], ["O", 0.7264, 0.3417, 0.9014], ["O", 0.4169, 0.0289, 0.7484], ["Si", 0.731, 0.156, 0.6475], ["Si", 0.0321, 0.7559, 0.5718], ["O", 0.7348, 0.8111, 0.4951], ["Si", 0.3941, 0.7926, 0.5823], ["O", 0.1817, 0.0745, 0.6171], ["O", 0.844, 0.5441, 0.9563], ["O", 0.1599, 0.3125, 0.6709], ["Si", 0.3416, 0.4016, 0.5044], ["O", 0.689, 0.2355, 0.744], ["O", 0.7317, 0.0003, 0.7369], ["O", 0.3853, 0.2541, 0.9784]]}, "structure_after_r2scan": {"lattice_angstrom": [[11.361, 0.0, 0.0], [0.0, 11.361, 0.0], [0.0, 0.0, 32.489]], "sites_fractional": [["Ge", 0.0283, 0.0106, 0.4328], ["Ge", 0.2241, 0.2323, 0.4311], ["Ge", 0.955, 0.4533, 0.4385], ["Ge", 0.2489, 0.7419, 0.4327], ["Ge", 0.5373, 0.0458, 0.4405], ["Ge", 0.7482, 0.2477, 0.4284], ["Ge", 0.5146, 0.5153, 0.4308], ["Ge", 0.7093, 0.7311, 0.4435], ["Ge", 0.11, 0.3721, 0.392], ["Ge", 0.3813, 0.1294, 0.3951], ["Ge", 0.1311, 0.8722, 0.3901], ["Ge", 0.3692, 0.6177, 0.39], ["Ge", 0.6257, 0.3784, 0.3888], ["Ge", 0.8748, 0.1126, 0.3926], ["Ge", 0.6188, 0.8798, 0.3979], ["Ge", 0.8659, 0.6241, 0.4012], ["Ge", 0.9948, 0.2431, 0.3484], ["Ge", 0.2572, 0.002, 0.3495], ["Ge", 0.9954, 0.745, 0.3518], ["Ge", 0.2424, 0.4936, 0.3487], ["Ge", 0.4982, 0.2513, 0.3485], ["Ge", 0.7462, 0.9921, 0.3499], ["Ge", 0.4971, 0.7527, 0.3506], ["Ge", 0.7541, 0.5062, 0.3494], ["Ge", 0.125, 0.125, 0.306], ["Ge", 0.375, 0.375, 0.306], ["Ge", 0.125, 0.625, 0.306], ["Ge", 0.375, 0.875, 0.306], ["Ge", 0.625, 0.125, 0.306], ["Ge", 0.875, 0.375, 0.306], ["Ge", 0.625, 0.625, 0.306], ["Ge", 0.875, 0.875, 0.306], ["Ge", 0.0, 0.0, 0.2623], ["Ge", 0.25, 0.25, 0.2623], ["Ge", 0.0, 0.5, 0.2623], ["Ge", 0.25, 0.75, 0.2623], ["Ge", 0.5, 0.0, 0.2623], ["Ge", 0.75, 0.25, 0.2623], ["Ge", 0.5, 0.5, 0.2623], ["Ge", 0.75, 0.75, 0.2623], ["Ge", 0.125, 0.375, 0.2186], ["Ge", 0.375, 0.125, 0.2186], ["Ge", 0.125, 0.875, 0.2186], ["Ge", 0.375, 0.625, 0.2186], ["Ge", 0.625, 0.375, 0.2186], ["Ge", 0.875, 0.125, 0.2186], ["Ge", 0.625, 0.875, 0.2186], ["Ge", 0.875, 0.625, 0.2186], ["Ge", 0.0, 0.25, 0.1748], ["Ge", 0.25, 0.0, 0.1748], ["Ge", 0.0, 0.75, 0.1748], ["Ge", 0.25, 0.5, 0.1748], ["Ge", 0.5, 0.25, 0.1748], ["Ge", 0.75, 0.0, 0.1748], ["Ge", 0.5, 0.75, 0.1748], ["Ge", 0.75, 0.5, 0.1748], ["Ge", 0.125, 0.125, 0.1311], ["Ge", 0.375, 0.375, 0.1311], ["Ge", 0.125, 0.625, 0.1311], ["Ge", 0.375, 0.875, 0.1311], ["Ge", 0.625, 0.125, 0.1311], ["Ge", 0.875, 0.375, 0.1311], ["Ge", 0.625, 0.625, 0.1311], ["Ge", 0.875, 0.875, 0.1311], ["Ge", 0.9954, 0.0098, 0.0866], ["Ge", 0.2556, 0.2456, 0.0871], ["Ge", 0.0014, 0.5005, 0.0883], ["Ge", 0.2495, 0.7524, 0.0871], ["Ge", 0.4986, 0.9942, 0.0876], ["Ge", 0.7466, 0.258, 0.0872], ["Ge", 0.499, 0.501, 0.0875], ["Ge", 0.7428, 0.759, 0.0876], ["Ge", 0.1371, 0.3827, 0.0466], ["Ge", 0.3759, 0.1111, 0.0427], ["Ge", 0.1266, 0.8834, 0.0449], ["Ge", 0.3771, 0.6281, 0.0442], ["Ge", 0.631, 0.388, 0.0422], ["Ge", 0.8719, 0.1451, 0.0418], ["Ge", 0.624, 0.887, 0.0396], ["Ge", 0.8754, 0.6324, 0.0488], ["Ge", 0.0202, 0.2633, 0.0022], ["Ge", 0.2132, 0.0273, 0.9974], ["Ge", 0.971, 0.7834, 0.0092], ["Ge", 0.2457, 0.5122, 0.0005], ["Ge", 0.5101, 0.2435, 0.0073], ["Ge", 0.7685, 0.0072, 0.9973], ["Ge", 0.5163, 0.734, 0.0014], ["Ge", 0.7367, 0.5457, 0.0014], ["O", 0.2673, 0.2853, 0.4792], ["Si", 0.2519, 0.3057, 0.6936], ["O", 0.376, 0.6217, 0.7364], ["Si", 0.6762, 0.5669, 0.806], ["Y", 0.0, 0.6648, 0.6804], ["O", 0.5036, 0.3118, 0.6105], ["Si", 0.5962, 0.6224, 0.5921], ["O", 0.9341, 0.0076, 0.5952], ["O", 0.0224, 0.4929, 0.485], ["O", 0.6453, 0.153, 0.4558], ["Si", 0.3564, 0.7491, 0.9181], ["Si", 0.1221, 0.0269, 0.904], ["O", 0.6985, 0.4337, 0.6989], ["O", 0.0175, 0.5926, 0.9054], ["Y", 0.6601, 0.8493, 0.6949], ["O", 0.5629, 0.1351, 0.6558], ["Si", 0.0451, 0.0995, 0.5869], ["Si", 0.7946, 0.0011, 0.5969], ["Si", 0.776, 0.7585, 0.8549], ["O", 0.2888, 0.6717, 0.5823], ["O", 0.2533, 0.2539, 0.8147], ["O", 0.3773, 0.1157, 0.6056], ["O", 0.3186, 0.6302, 0.6588], ["Si", 0.0968, 0.6721, 0.9424], ["O", 0.5254, 0.5165, 0.57], ["Si", 0.1125, 0.9549, 0.5179], ["Si", 0.7454, 0.3064, 0.7142], ["O", 0.3972, 0.4175, 0.7795], ["O", 0.0791, 0.6232, 0.5469], ["Si", 0.1059, 0.2916, 0.912], ["Si", 0.1708, 0.1965, 0.7788], ["O", 0.4286, 0.0225, 0.8358], ["O", 0.7743, 0.2249, 0.6728], ["Si", 0.3408, 0.5667, 0.8575], ["O", 0.7534, 0.6788, 0.6914], ["O", 0.8904, 0.7399, 0.8257], ["Si", 0.3699, 0.3343, 0.8186], ["O", 0.8473, 0.3471, 0.4551], ["O", 0.1023, 0.1338, 0.9958], ["Si", 0.26, 0.948, 0.769], ["Si", 0.4347, 0.5553, 0.7742], ["O", 0.8048, 0.5566, 0.7862], ["O", 0.609, 0.6165, 0.4561], ["Si", 0.9228, 0.64, 0.7909], ["Si", 0.3536, 0.3514, 0.9399], ["O", 0.6228, 0.6346, 0.9806], ["O", 0.2745, 0.8729, 0.8112], ["O", 0.48, 0.2496, 0.8274], ["O", 0.3965, 0.3462, 0.5401], ["O", 0.2475, 0.958, 0.5009], ["O", 0.1672, 0.0534, 0.7789], ["O", 0.7502, 0.8928, 0.8634], ["Si", 0.2573, 0.5752, 0.6179], ["O", 0.0308, 0.3326, 0.9523], ["O", 0.0021, 0.7448, 0.6168], ["Si", 0.7612, 0.3772, 0.8581], ["O", 0.6916, 0.6762, 0.5606], ["O", 0.3646, 0.2413, 0.6729], ["O", 0.2004, 0.5903, 0.8604], ["O", 0.3691, 0.8552, 0.8863], ["O", 0.0597, 0.1607, 0.9002], ["Y", 0.0153, 0.3848, 0.6301], ["O", 0.0164, 0.937, 0.4807], ["O", 0.6584, 0.4495, 0.8351], ["Si", 0.3222, 0.942, 0.8513], ["O", 0.4769, 0.9976, 0.4878], ["O", 0.0849, 0.3883, 0.8756], ["O", 0.3029, 0.4829, 0.9497], ["O", 0.3709, 0.8168, 0.4551], ["O", 0.3233, 0.4533, 0.6056], ["O", 0.1194, 0.5919, 0.9826], ["O", 0.7817, 0.0434, 0.946], ["Si", 0.8982, 0.2486, 0.7839], ["O", 0.3014, 0.4352, 0.7021], ["O", 0.8509, 0.4699, 0.8796], ["O", 0.7376, 0.905, 0.5666], ["O", 0.8507, 0.8767, 0.0051], ["O", 0.8402, 0.2966, 0.8276], ["O", 0.2471, 0.5026, 0.5075], ["Si", 0.8636, 0.5731, 0.913], ["O", 0.4773, 0.8516, 0.6941], ["O", 0.2467, 0.276, 0.9201], ["O", 0.1229, 0.5413, 0.6269], ["O", 0.6583, 0.5643, 0.632], ["O", 0.5764, 0.5666, 0.7711], ["O", 0.4295, 0.7805, 0.959], ["Si", 0.2792, 0.5751, 0.7032], ["O", 0.2432, 0.8617, 0.729], ["O", 0.0049, 0.2311, 0.5939], ["O", 0.1041, 0.8498, 0.5508], ["O", 0.2187, 0.0261, 0.8678], ["Si", 0.747, 0.5481, 0.6713], ["O", 0.1163, 0.1312, 0.447], ["O", 0.8632, 0.324, 0.7429], ["O", 0.4034, 0.6305, 0.896], ["O", 0.8821, 0.511, 0.6593], ["Y", 0.8466, 0.0316, 0.8866], ["O", 0.0112, 0.5501, 0.8186], ["O", 0.8996, 0.7542, 0.5424], ["O", 0.3102, 0.0039, 0.6713], ["O", 0.9583, 0.6906, 0.748], ["Si", 0.1261, 0.5775, 0.5032], ["O", 0.0382, 0.2423, 0.7886], ["O", 0.4439, 0.4356, 0.4693], ["Si", 0.376, 0.8987, 0.4963], ["Si", 0.4484, 0.2028, 0.6362], ["Si", 0.0768, 0.5236, 0.8606], ["Si", 0.5877, 0.2412, 0.9162], ["O", 0.5672, 0.1263, 0.8876], ["Si", 0.7025, 0.0977, 0.7658], ["Si", 0.5272, 0.1206, 0.8392], ["O", 0.6676, 0.6852, 0.8339], ["O", 0.0092, 0.947, 0.8967], ["Si", 0.7635, 0.7837, 0.54], ["O", 0.3271, 0.8906, 0.6033], ["O", 0.5062, 0.7309, 0.6029], ["Si", 0.3638, 0.9236, 0.7074], ["O", 0.9935, 0.7593, 0.9556], ["O", 0.7348, 0.1337, 0.5964], ["O", 0.3536, 0.425, 0.8574], ["O", 0.8016, 0.6917, 0.8995], ["O", 0.6004, 0.2015, 0.9641], ["Si", 0.439, 0.4087, 0.5819], ["O", 0.2046, 0.9953, 0.9444], ["O", 0.3947, 0.6213, 0.8163], ["Si", 0.2879, 0.0146, 0.6228], ["O", 0.4129, 0.8165, 0.5346], ["O", 0.2257, 0.2393, 0.7367], ["O", 0.1466, 0.6042, 0.7124], ["O", 0.8419, 0.1179, 0.779], ["O", 0.2155, 0.7325, 0.9277], ["O", 0.6388, 0.0914, 0.8108], ["O", 0.1528, 0.685, 0.4708], ["O", 0.0848, 0.0794, 0.5394], ["O", 0.478, 0.3341, 0.916], ["O", 0.7449, 0.9863, 0.647], ["O", 0.7063, 0.2994, 0.8959], ["O", 0.3831, 0.0035, 0.75], ["Si", 0.7001, 0.1312, 0.6453], ["Si", 0.022, 0.7427, 0.5684], ["O", 0.7276, 0.8021, 0.4918], ["Si", 0.3836, 0.7777, 0.5816], ["O", 0.1531, 0.0506, 0.6151], ["O", 0.831, 0.5243, 0.9576], ["O", 0.133, 0.3027, 0.6681], ["Si", 0.337, 0.3947, 0.4988], ["O", 0.6616, 0.2216, 0.7426], ["O", 0.689, 0.9836, 0.7383], ["O", 0.378, 0.3061, 0.9866]]}, "definitions": "The barrier for holes is the channel's valence edge less the insulator's, and that for electrons is the insulator's conduction edge less the channel's. By our own rule, the glass's valence edge passes over one filled level for every 20 anions, which in oxides usually puts it 0.2 to 0.7 eV under the highest, and with nitrogen can put it further. Its conduction edge passes over up to as many empty levels that are spread over fewer than ten atoms.", "run_times": ["r²SCAN and HSE06 on the channel's crystal in our DFT code (8 atoms): 44 s on 16 vCPUs (Intel Xeon).", "melt, quench and vibrations of the glass with PET-MAD, 6 runs (115 atoms): 2,351 to 2,452 s each on 4 vCPUs (AMD EPYC).", "r²SCAN relaxation of the glass in our DFT code, 6 runs (115 atoms): 103 to 440 s each on 16 vCPUs (AMD EPYC).", "levels of the glass in our DFT code, once with HSE06 and twice with dielectric-dependent PBE0, 6 runs (115 atoms): 226 to 365 s each on 16 vCPUs (AMD EPYC).", "melt and quench of the insulator on the channel with PET-MAD, 10 runs (237 atoms): 557 to 1,557 s each on 16 vCPUs (AMD EPYC, Intel Xeon).", "r²SCAN relaxation of the stack in our DFT code, 10 runs (237 atoms): 223 to 497 s each on 16 vCPUs (AMD EPYC, Intel Xeon)."]}